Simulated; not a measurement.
{"formula": "TiF4", "space_group": "Pnma", "property": "band gap under pressure", "method": {"name": "r²SCAN+rVV10, from cells of slightly less and more volume with the shape and atoms relaxed, at 0 K", "program": "dft", "known_error": "In our tests of r²SCAN on nine mostly stiff crystals without moments, the gap's dE/d ln V was on average 1.0 eV from the measured one and its dE/dP 7 meV per GPa, though a soft crystal's error per GPa can be many times that."}, "notes": ["Its molecules, chains or layers are only weakly bound to one another, so the modulus, and any slope per GPa, is rough.", "The remaining notes are on the crystal's structure and ground state.", "A real form can lie above another if it is made at high pressure or temperature. DFT can also misrank two forms, as r²SCAN puts rutile above anatase, and hcp Co above bcc.", "The gap of a halide in r²SCAN+rVV10 is typically 25 to 35% too narrow, by our tests."], "caution": "Some of these results are doubtful; see the notes after them.", "values": {"gap_slope_with_pressure_meV_per_GPa": -38.7, "gap_slope_with_log_volume_eV": 0.85, "least_direct_gap_slope_with_log_volume_eV": 0.85, "hydrostatic_bulk_modulus_GPa": 21.9}, "structure": {"cell": {"a": 22.131, "b": 3.859, "c": 9.401}, "sites": [["Ti", "4c", 0.0732, 0.25, 0.1434], ["Ti", "4c", 0.0983, 0.25, 0.5522], ["Ti", "4c", 0.2366, 0.25, 0.297], ["F", "4c", 0.0242, 0.25, 0.6169], ["F", "4c", 0.0694, 0.25, 0.3549], ["F", "4c", 0.0895, 0.25, 0.9633], ["F", "4c", 0.1386, 0.25, 0.7114], ["F", "4c", 0.1606, 0.25, 0.1847], ["F", "4c", 0.1769, 0.25, 0.4511], ["F", "4c", 0.2715, 0.25, 0.7992], ["F", "4c", 0.2753, 0.25, 0.1348], ["F", "4c", 0.296, 0.25, 0.4189], ["F", "4c", 0.3997, 0.25, 0.0345], ["F", "4c", 0.4218, 0.25, 0.6605], ["F", "4c", 0.4943, 0.25, 0.365]], "relaxed_in": "r²SCAN+rVV10", "starting_structure": "a calculated one from the Materials Project"}, "ground_state": {"method": "r²SCAN+rVV10", "program": "dft", "energy_above_hull_meV_per_atom": 9, "band_gap_eV": 4.82, "magnetic_order": "none"}, "notes_on_the_results": {"notes": ["With 2% less and more volume (steps of 0.02 in ln V), and the shape and atoms relaxed, the pressure changes by +0.49 and −0.39 GPa, which is a bulk modulus of 21.9 GPa. Each 1% of volume changes a by 0.54%, b by 0.05% and c by 0.41%.", "The r²SCAN+rVV10 gap changes by −17 meV when squeezed and by +17 meV when stretched, so dE/d ln V is 0.85 eV and dE/dP is −38.7 meV per GPa.", "The gap stays direct, so the least direct gap has nearly the same slope.", "A slope of under 1 eV in the volume is within the method's error, so even its sign is unsure.", "The remaining notes are on the crystal's structure and ground state.", "The crystal lies 9 meV per atom above another structure of this formula, one from our own calculations in space group P-42_1m."]}, "run_times": {"this_property": ["r²SCAN+rVV10 relaxation in a fixed cell, 8 runs (60 atoms, 48 k-points): from 42 s (2 steps) to 90 s (7 steps) on 16 vCPUs (AMD EPYC), summing to 8.0 min.", "r²SCAN+rVV10 single point with band energies, 3 runs (60 atoms, bands at 21 k-points): from 20 s (12 k-points) to 22 s (16 k-points) on 16 vCPUs (AMD EPYC), summing to 62 s.", "Together these used 2.4 vCPU-hours."]}}